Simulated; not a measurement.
{"formula": "Ca2Ru2Al", "space_group": "Immm", "property": "relaxed structure and formation energy", "method": {"name": "r²SCAN", "program": "dft", "known_error": "On alloys and other crystals with few anions or none in our tests, it missed measured formation enthalpies by 0.05 eV per atom and volumes by 1.5% on average. Its competing phases and elements may have used any of our builds. Put on one zero, their energies agreed within 0.13 meV per atom in nine of ten, but about one magnetic run in fifty ended in another state."}, "notes": ["A learned potential took the relaxation's first steps, and DFT finished it. No distortion of lower symmetry was looked for, except any that an order of spins or orbitals brings, so the crystal may be unstable against one.", "The hull is built from a list of measured and predicted phases of these elements, in the same method. Most of those were relaxed by a learned potential and then loosely by DFT, which in a few left the potential's cell as it was.", "In our tests the cohesive energies of 22 transition metals missed by 0.4 eV per atom on average, and a compound carries its elements' errors in proportion.", "The states at the Fermi level are averaged over about 0.1 eV.", "The formation energy is relative to fcc Ca, hcp Ru and fcc Al.", "Our list of phases has no other structure of this formula, so none was compared."], "values": {"formation_energy_eV_per_atom": -0.196, "energy_above_hull_meV_per_atom": 89, "cohesive_energy_eV_per_atom": 4.27, "band_gap_eV": 0.0, "states_at_fermi_level_per_eV_per_atom": 0.42, "unenhanced_sommerfeld_coefficient_mJ_per_K2_per_mol_of_atoms": 0.99, "density_g_per_cm3": 4.92, "volume_Å3_per_atom": 20.88, "magnetic_order": "none", "dimensions_of_bonding": 3, "is_polar": false, "nearest_neighbours_Å": {"Ru–Ru": 2.39, "Ru–Al": 2.55, "Ca–Ru": 3.1}, "neighbours": {"Ca": "6 Ru (4 at 3.10 and 2 at 3.16 Å), 4 Al (2 at 3.18 and 2 at 3.57 Å) and 4 Ca at 3.48 Å", "Ru": "2 Ru at 2.39 and 2.73 Å, 2 Al at 2.55 Å and 6 Ca (4 at 3.10 and 2 at 3.16 Å)", "Al": "4 Ru at 2.55 Å and 8 Ca (4 at 3.18 and 4 at 3.57 Å) [distorted icosahedron]"}, "lowest_mixture_of_other_formulas": [{"formula": "RuAl", "space_group": "Pm-3m", "share_of_atoms": 0.4, "formation_energy_eV_per_atom": -0.712, "structure_is_from": "the Materials Project"}, {"formula": "Ca", "share_of_atoms": 0.4}, {"formula": "Ru", "share_of_atoms": 0.2}], "energy_above_that_mixture_meV_per_atom": 89}, "structure": {"cell": {"a": 4.305, "b": 5.116, "c": 9.482}, "sites": [["Ca", "4i", 0, 0, 0.3009], ["Ru", "4g", 0, 0.2664, 0], ["Al", "2b", 0, 0.5, 0.5]], "relaxed_in": "r²SCAN", "before_relaxation": {"source": "a calculated one from the Alexandria database", "space_group": "Immm", "cell": {"a": 4.276, "b": 5.258, "c": 9.386}, "sites": [["Ca", "4i", 0, 0, 0.3001], ["Ru", "4g", 0, 0.2656, 0], ["Al", "2b", 0, 0.5, 0.5]]}}, "notes_on_the_results": {"notes": ["No lower state came from starting with parallel spins."]}, "run_times": {"relaxation_and_ground_state": ["The learned potential PET-MAD, first guess at the structure, which DFT may not use (5 atoms): 13 s on 4 vCPUs (AMD EPYC).", "r²SCAN single point, 5 runs (5 atoms): from 11 s (320 k-points, light settings) to 20 s (864 k-points) on 4 vCPUs (AMD EPYC), summing to 79 s.", "r²SCAN relaxation (5 atoms, 360 k-points, 6 steps): 20 s on 4 vCPUs (AMD EPYC).", "r²SCAN relaxation (5 atoms, 864 k-points, 4 steps): 9 s on 16 vCPUs (AMD EPYC).", "r²SCAN single point with band energies (5 atoms, 432 k-points, bands at 326 k-points): 33 s on 4 vCPUs (AMD EPYC).", "Together these used 12 vCPU-minutes."]}}